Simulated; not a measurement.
{"material": "amorphous SiO₂/largely crystalline HfO₂ with an oxide layer of 50% Ca and 50% Mg, at 10.9×10¹⁴ cations/cm²", "family": "thinner and thicker dipole layers between amorphous silica and largely crystalline hafnia", "design": {"dopant": "Ca", "codopant": "Mg", "share": 50, "cations": 12}, "added_cations_1e14_per_cm2": {"Ca": 5.44, "Mg": 5.44}, "method": "Learned potentials made this structure. NEP89 quenched the two films, and PET-MAD relaxed them, and then, with every mass set to 25 u, melted the middle of the stack at 5000 K, held it at 3200 K for 4.5 ps, cooled it to 1400 K in 9 ps and then to 100 K, and relaxed it. r²SCAN at 500 eV (PAW, Γ point, dipole correction) then relaxed it for up to 12 steps, towards 0.12 eV/Å. Atoms tagged 0 stayed where the potentials put them, and those tagged 2 moved as one body. The undoped stacks' and crystalline oxides' values were calculated beforehand in the DFT code, with the same PAW files. A threshold shift is the vacuum step of a blank, which is the same stack with a layer of HfO₂, less this stack's. The blank's layer has as many cations as this one. What HSE06 adds to the blank is taken from a blank with eight. No cell was tested for whether bonds still join the silica to the hafnia.", "check_against_measurements": "At this dose the method failed its check. With La, Al and Y, mean shifts from the blank were 0.37 V off, where predicting no shift gives 0.29, though the three came out in the measured order. From the stack with no layer, which wasn't the check's zero, they were 0.20 V off. The measured values were interpolated or scaled from other doses, and the other elements and quantities are unchecked at this one. No measured shift was compared for Ca. Measured with Mg alone, in other stacks: −0.2 V (Ritzenthaler et al., ICICDT 2015) and −0.5 V (Sato et al., VLSI Symposium 2008), both at unknown doses.", "limits": "There is no silicon channel, gate metal or fixed charge, and the layer was put at the interface by hand. The potentials have no explicit long-range electrostatics. PET-MAD's energies favour large dipoles more than r²SCAN's do, so it probably exaggerates differences between layers. The slab's free faces can set its gap. The melt's height is fixed by an assumed volume for each oxide, which the added thickness mostly repeats.", "note": "This is one small glass. Its step scatters from glass to glass by 0.6 to 1.2 V, depending on the layer, so only the mean of many is a prediction. A state's shares are as the DFT code divides it among the atoms, and another division would give other shares.", "zero_of_the_shifts": "The blank only adds HfO₂ to HfO₂, which should shift nothing, yet its vacuum step lies 0.41 ± 0.05 V from that of the stack with no layer, for an unknown cause. So the zero of these shifts is unsure by about that much, and those from the blank were mostly more negative than the measured ones.", "threshold_shift_of_all_cells_V": {"mean": -1.0, "standard_error": 0.08, "cells": 127, "mean_from_the_stack_with_no_layer": -0.579}, "r2SCAN": {"vacuum_step_hafnia_less_silica_eV": 0.988, "slab_gap_eV": 3.192, "highest_filled_state_shares": {"O": 0.93, "Si": 0.0, "Hf": 0.03, "Ca": 0.01, "Mg": 0.02}, "lowest_empty_state_shares": {"O": 0.66, "Si": 0.3, "Hf": 0.0, "Ca": 0.04, "Mg": 0.0}, "threshold_shift_V": -2.644, "largest_force_left_eV_per_angstrom": 0.884, "dopants": {"Ca": {"effective_coordination_number": 4.95, "oxygen_bond_angstrom": 2.309, "share_of_its_oxygens_on_Si": 0.63, "share_of_its_oxygens_on_Hf": 0.37}, "Mg": {"effective_coordination_number": 4.13, "oxygen_bond_angstrom": 1.988, "share_of_its_oxygens_on_Si": 0.55, "share_of_its_oxygens_on_Hf": 0.45}}, "Si_O_Si_bridges": 40, "oxygens_on_one_Si": 16, "O_O_bonds": 0}, "structure_from_the_learned_potentials": {"cell_angstrom": [10.5, 10.5, 29.0], "elements": "O Si O O Si O O O O O O O Si Si O O Si Si O O Si O O O O O O Si Si O Si Si O Si Si Si O Si O O O Si Si O O O O O Si Si O O Si Si O O O O O O Si O O O O Si O O O O Si O O O O Hf O O Hf O O O O O O O Hf O O O O O O Hf O O O O Hf O O O Hf Hf O O Hf Hf O O O O O O O O Hf O Hf O Hf Hf O Hf O Hf O Hf O Hf Hf O Hf O O Hf O Hf Hf O O Hf O Hf Ca O Ca Ca Mg O Mg O O O O Mg O O O Ca O Ca Mg Mg O O Ca Mg", "tags": "111010100010011100000100100111111011000101011111000100100001010010110010122222112211112221212122112212111122211111121222122221212111212122211211111111111111111111111111", "positions_angstrom": [[2.115, 6.648, 9.181], [4.267, 8.815, 11.892], [0.685, 2.548, 11.515], [10.174, 3.996, 5.201], [4.557, 0.949, 11.1], [6.128, 1.006, 5.678], [5.523, 1.751, 10.038], [4.032, 7.667, 8.302], [0.287, 7.834, 7.516], [8.171, 8.088, 7.866], [5.082, 7.378, 12.045], [9.475, 1.37, 5.592], [5.433, 10.312, 6.573], [2.988, 5.208, 9.261], [9.743, 8.223, 9.814], [7.869, 9.535, 11.078], [9.619, 8.668, 8.266], [2.504, 10.096, 6.834], [2.319, 4.42, 5.579], [2.261, 8.677, 6.032], [0.765, 8.012, 5.972], [7.238, 7.17, 9.995], [1.303, 0.606, 6.462], [10.314, 9.224, 5.361], [6.938, 2.308, 14.339], [5.412, 8.695, 6.255], [7.575, 3.194, 5.502], [2.063, 4.886, 13.522], [1.034, 9.734, 15.485], [5.129, 9.912, 11.062], [8.424, 8.042, 10.798], [8.701, 0.436, 10.997], [10.107, 4.251, 9.856], [4.936, 7.294, 6.998], [4.64, 5.782, 11.748], [0.763, 4.036, 11.025], [6.409, 2.52, 7.805], [6.594, 1.3, 8.866], [6.242, 6.45, 7.445], [2.106, 4.146, 10.076], [8.523, 5.543, 8.424], [7.959, 1.051, 14.018], [10.264, 0.127, 6.246], [7.976, 1.254, 9.707], [0.852, 5.052, 12.313], [3.968, 9.424, 13.34], [4.309, 5.535, 10.165], [1.983, 8.493, 15.9], [9.132, 2.937, 5.909], [0.816, 5.0, 5.833], [6.099, 10.469, 8.056], [3.042, 8.474, 10.79], [6.217, 2.586, 6.18], [9.75, 4.507, 8.298], [1.669, 5.982, 14.633], [9.269, 3.171, 7.513], [0.504, 5.069, 7.431], [4.152, 6.164, 6.121], [0.719, 6.55, 5.268], [6.023, 5.082, 12.162], [3.755, 4.588, 6.352], [2.265, 3.411, 14.097], [2.544, 9.824, 8.426], [3.454, 4.271, 7.916], [10.213, 0.201, 10.703], [7.463, 6.754, 8.438], [4.838, 1.644, 12.542], [8.364, 1.309, 12.388], [3.888, 0.28, 6.432], [4.923, 3.544, 5.853], [2.826, 8.178, 9.221], [9.679, 10.195, 7.708], [3.559, 2.111, 17.866], [2.6, 2.398, 21.779], [10.375, 2.39, 21.974], [4.005, 7.64, 22.269], [2.633, 0.641, 23.73], [7.884, 0.642, 23.731], [10.199, 4.11, 18.437], [6.41, 5.988, 17.68], [10.368, 5.887, 21.978], [7.878, 4.141, 23.745], [3.676, 4.135, 20.028], [9.375, 7.388, 16.48], [4.751, 0.36, 15.941], [8.897, 5.844, 18.435], [9.251, 4.137, 22.27], [2.628, 4.139, 23.74], [0.194, 0.635, 23.789], [8.994, 7.67, 20.132], [2.592, 5.884, 21.782], [10.3, 9.23, 14.598], [7.842, 5.884, 21.784], [7.41, 5.866, 19.759], [7.851, 2.4, 21.784], [10.375, 9.385, 21.97], [8.944, 2.28, 18.176], [3.738, 7.606, 20.113], [1.342, 2.389, 23.362], [7.881, 7.638, 23.735], [1.292, 0.549, 19.71], [5.44, 7.644, 23.799], [5.03, 7.67, 18.002], [10.238, 0.735, 18.501], [1.302, 7.954, 19.381], [1.209, 4.128, 19.846], [4.004, 4.141, 22.269], [6.593, 2.393, 23.366], [5.121, 9.389, 21.978], [4.541, 7.606, 16.11], [9.156, 9.447, 18.226], [6.465, 4.108, 19.75], [6.434, 7.634, 19.732], [8.961, 0.64, 20.166], [3.851, 9.425, 18.144], [0.19, 7.638, 23.794], [8.034, 5.896, 16.42], [5.444, 0.641, 23.792], [9.256, 7.636, 22.266], [5.437, 4.141, 23.798], [7.575, 9.386, 19.603], [4.01, 0.643, 22.266], [2.629, 7.638, 23.737], [6.588, 5.89, 23.37], [5.126, 2.394, 21.977], [7.51, 2.357, 19.64], [5.118, 5.892, 21.983], [2.662, 9.436, 19.733], [2.599, 9.388, 21.781], [2.383, 5.882, 19.578], [10.11, 7.52, 18.401], [0.88, 5.844, 18.028], [1.341, 9.385, 23.362], [9.015, 4.013, 20.126], [7.851, 9.388, 21.782], [2.457, 2.418, 19.612], [0.187, 4.136, 23.796], [9.261, 0.637, 22.264], [6.591, 9.39, 23.364], [3.774, 0.725, 20.145], [6.446, 0.601, 19.652], [1.337, 5.885, 23.366], [0.972, 2.487, 17.938], [5.129, 0.629, 17.868], [4.956, 4.094, 18.086], [6.411, 2.274, 17.655], [2.101, 1.533, 12.93], [8.336, 9.397, 15.902], [2.101, 1.677, 16.444], [3.569, 6.033, 17.962], [3.745, 9.227, 15.334], [7.104, 10.179, 14.104], [7.76, 6.366, 14.573], [2.024, 0.413, 14.895], [3.002, 1.009, 10.83], [2.65, 6.696, 16.199], [8.701, 7.259, 12.147], [6.465, 9.317, 17.76], [3.407, 5.391, 12.684], [1.213, 1.28, 9.683], [0.682, 10.498, 16.911], [6.619, 2.98, 12.176], [5.363, 0.628, 14.127], [6.995, 6.643, 12.879], [8.947, 1.102, 15.295], [8.992, 4.196, 16.47], [10.137, 7.061, 13.998], [7.972, 2.508, 16.309]]}, "structure_after_r2SCAN": {"cell_angstrom": [10.5, 10.5, 29.0], "elements": "O Si O O Si O O O O O O O Si Si O O Si Si O O Si O O O O O O Si Si O Si Si O Si Si Si O Si O O O Si Si O O O O O Si Si O O Si Si O O O O O O Si O O O O Si O O O O Si O O O O Hf O O Hf O O O O O O O Hf O O O O O O Hf O O O O Hf O O O Hf Hf O O Hf Hf O O O O O O O O Hf O Hf O Hf Hf O Hf O Hf O Hf O Hf Hf O Hf O O Hf O Hf Hf O O Hf O Hf Ca O Ca Ca Mg O Mg O O O O Mg O O O Ca O Ca Mg Mg O O Ca Mg", "tags": "111010100010011100000100100111111011000101011111000100100001010010110010122222112211112221212122112212111122211111121222122221212111212122211211111111111111111111111111", "positions_angstrom": [[2.056, 6.622, 9.033], [3.93, 8.855, 11.821], [0.653, 2.411, 11.372], [10.174, 3.996, 5.201], [4.387, 0.925, 10.943], [6.128, 1.006, 5.678], [5.514, 1.706, 10.018], [4.032, 7.667, 8.302], [0.287, 7.834, 7.516], [8.171, 8.088, 7.866], [4.696, 7.403, 12.071], [9.475, 1.37, 5.592], [5.433, 10.312, 6.573], [2.902, 5.19, 9.222], [9.744, 8.19, 9.804], [7.817, 9.513, 11.024], [9.619, 8.668, 8.266], [2.504, 10.096, 6.834], [2.319, 4.42, 5.579], [2.261, 8.677, 6.032], [0.765, 8.012, 5.972], [7.211, 7.173, 9.985], [1.303, 0.606, 6.462], [10.314, 9.224, 5.361], [6.609, 2.308, 14.052], [5.412, 8.695, 6.255], [7.575, 3.194, 5.502], [1.86, 4.659, 13.446], [0.36, 9.73, 15.194], [4.919, 9.866, 11.01], [8.423, 8.033, 10.786], [8.654, 0.417, 10.988], [10.011, 4.179, 9.839], [4.936, 7.294, 6.998], [4.437, 5.764, 11.799], [0.703, 3.904, 10.927], [6.409, 2.52, 7.805], [6.594, 1.3, 8.866], [6.242, 6.45, 7.445], [1.995, 4.091, 9.942], [8.523, 5.543, 8.424], [7.66, 1.033, 13.856], [10.264, 0.127, 6.246], [7.996, 1.23, 9.652], [0.749, 4.887, 12.201], [3.395, 9.634, 13.108], [4.139, 5.539, 10.207], [1.328, 8.386, 15.01], [9.132, 2.937, 5.909], [0.816, 5.0, 5.833], [6.099, 10.469, 8.056], [2.771, 8.454, 10.7], [6.217, 2.586, 6.18], [9.75, 4.507, 8.298], [1.358, 5.697, 14.528], [9.269, 3.171, 7.513], [0.504, 5.069, 7.431], [4.152, 6.164, 6.121], [0.719, 6.55, 5.268], [5.893, 5.17, 12.107], [3.755, 4.588, 6.352], [2.013, 3.167, 14.027], [2.544, 9.824, 8.426], [3.454, 4.271, 7.916], [10.168, 0.114, 10.736], [7.463, 6.754, 8.438], [4.505, 1.719, 12.344], [8.257, 1.344, 12.302], [3.888, 0.28, 6.432], [4.923, 3.544, 5.853], [2.747, 8.152, 9.132], [9.679, 10.195, 7.708], [2.921, 2.368, 17.386], [1.932, 2.513, 21.21], [9.706, 2.505, 21.405], [3.336, 7.754, 21.7], [1.964, 0.756, 23.161], [7.216, 0.757, 23.161], [9.55, 4.228, 17.862], [5.771, 6.109, 17.244], [9.7, 6.001, 21.409], [7.21, 4.256, 23.176], [2.977, 4.246, 19.512], [8.93, 7.382, 15.921], [4.105, 0.608, 15.579], [8.281, 5.992, 17.862], [8.583, 4.252, 21.7], [1.96, 4.253, 23.17], [-0.475, 0.75, 23.22], [8.343, 7.785, 19.574], [1.924, 5.999, 21.213], [9.613, 9.449, 14.201], [7.173, 5.999, 21.215], [6.794, 5.968, 19.214], [7.183, 2.515, 21.214], [9.707, 9.5, 21.401], [8.292, 2.462, 17.671], [3.086, 7.775, 19.528], [0.674, 2.504, 22.792], [7.213, 7.752, 23.166], [0.549, 0.701, 19.13], [4.772, 7.759, 23.23], [4.36, 7.812, 17.655], [9.514, 0.795, 17.834], [0.614, 7.967, 19.013], [0.512, 4.16, 19.247], [3.336, 4.256, 21.7], [5.925, 2.507, 22.797], [4.453, 9.504, 21.408], [3.956, 7.777, 15.718], [8.275, 9.516, 17.653], [5.808, 4.234, 19.276], [5.778, 7.732, 19.278], [8.333, 0.742, 19.552], [3.022, 9.537, 17.521], [-0.478, 7.753, 23.225], [7.386, 6.042, 15.966], [4.776, 0.756, 23.222], [8.588, 7.75, 21.697], [4.769, 4.256, 23.229], [6.867, 9.509, 19.117], [3.342, 0.757, 21.696], [1.961, 7.752, 23.167], [5.92, 6.005, 22.8], [4.457, 2.508, 21.407], [6.852, 2.495, 19.125], [4.449, 6.007, 21.414], [1.853, 9.558, 19.129], [1.93, 9.503, 21.212], [1.699, 5.967, 19.055], [9.502, 7.724, 17.871], [0.239, 5.963, 17.532], [0.673, 9.5, 22.792], [8.352, 4.191, 19.558], [7.182, 9.503, 21.213], [1.74, 2.511, 19.049], [-0.481, 4.251, 23.226], [8.593, 0.752, 21.695], [5.923, 9.504, 22.794], [3.103, 0.807, 19.5], [5.769, 0.756, 19.243], [0.669, 6.0, 22.796], [0.272, 2.503, 17.236], [4.397, 0.774, 17.581], [4.311, 4.239, 17.635], [5.727, 2.388, 17.242], [1.913, 1.179, 12.743], [7.522, 9.164, 15.44], [1.708, 2.207, 15.795], [2.949, 6.117, 17.501], [3.114, 9.438, 15.157], [6.672, 10.263, 13.715], [6.782, 7.09, 14.466], [1.281, 0.53, 14.839], [2.881, 0.985, 10.492], [2.269, 6.806, 15.775], [8.626, 7.194, 12.113], [5.639, 9.485, 17.39], [3.271, 5.156, 12.718], [1.012, 1.197, 9.515], [0.09, 9.756, 16.855], [6.37, 3.022, 11.986], [5.032, 0.786, 13.96], [6.731, 6.879, 12.639], [8.414, 1.058, 15.294], [8.263, 4.324, 15.803], [10.144, 7.241, 13.929], [7.292, 2.615, 15.95]]}, "run_times": ["melt and quench of 2 cells with the learned potential PET-MAD, 64 runs (168 atoms): 3,122 to 6,261 s each on 4 vCPUs (AMD EPYC, Intel Xeon).", "r²SCAN relaxation, 127 runs (168 atoms): 114 to 1,164 s each on 16 vCPUs (AMD EPYC, Intel Xeon).", "HSE06 single point, 4 runs (168 atoms): 612 to 856 s each on 16 vCPUs (AMD EPYC, Intel Xeon)."]}